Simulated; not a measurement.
{"formula": "CaYCuSe2S", "space_group": "Cmcm", "property": "Bader charges", "method": {"name": "r²SCAN, with Bader's analysis of the density", "program": "our DFT code", "known_error": "In our tests on over 100 crystals, our DFT code's and VASP's mean charges of an element differed by 0.01 e in the median, and by about 0.3 e at most, in perchlorates, where our DFT code's match a calculation with all the electrons."}, "notes": ["A Bader charge is not an oxidation state: in a salt it's usually smaller, and in an alloy it also counts how the atoms share the space.", "Our own script averages the atoms' charges, and gives any maximum of the density on a bond between two like atoms of a non-metal or metalloid to those atoms.", "The remaining notes are on the crystal's structure and ground state.", "r²SCAN puts Cu's and Ag's filled d levels too high, so such a compound's gap is typically 0.6 to 1.1 eV too narrow, and can close."], "structure": {"cell": {"a": 3.955, "b": 12.994, "c": 10.314}, "sites": [["Ca", "4c", 0, 0.2578, 0.25], ["Y", "4a", 0, 0, 0], ["Cu", "4c", 0, 0.5211, 0.25], ["Se", "8f", 0, 0.3546, 0.5721], ["S", "4c", 0, 0.92, 0.25]], "relaxed_in": "r²SCAN", "starting_structure": "a calculated one from the Open Quantum Materials Database"}, "values": {"mean_charges_e": {"Ca": 1.54, "Y": 1.95, "Cu": 0.32, "Se": -1.25, "S": -1.31}, "mean_basin_volumes_Å3": {"Ca": 14.2, "Y": 14.4, "Cu": 13.9, "Se": 31.8, "S": 26.4}}, "ground_state": {"method": "r²SCAN", "program": "our DFT code", "energy_above_hull_meV_per_atom": 1, "magnetic_order": "none"}, "run_times": {"this_property": ["Our DFT code, r²SCAN single point with Bader charges (12 atoms, 180 k-points): 31 s on 4 vCPUs (AMD EPYC)."]}}